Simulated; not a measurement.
{"formula": "RbLi2MnCl6", "space_group": "P1", "property": "relaxed structure and formation energy", "method": {"name": "r²SCAN+U+rVV10 (U = 1.7 eV on Mn)", "program": "dft", "known_error": "On oxides and halides with a U in our tests, it missed measured formation enthalpies by 0.03 eV per atom and volumes by 2% on average. Its competing phases and elements may have used any of our builds. Put on one zero, their energies agreed within 0.13 meV per atom in nine of ten, but about one magnetic run in fifty ended in another state."}, "notes": ["The hull is built from a list of measured and predicted phases of these elements, in the same method. Most of those were relaxed by a learned potential and then loosely by DFT, which in a few left the potential's cell as it was.", "The energies of the metals with a U, and of O₂, F₂ and Cl₂, each have a shift that is fitted to measured formation enthalpies.", "A label such as Li1 counts that element's sites, in the structure's order.", "The formation energy is relative to bcc Rb, bcc Li, Mn's fitted energy and Cl₂'s fitted energy.", "Our list of phases has no other structure of this formula, so none was compared.", "In our tests on five chlorides and bromides, the gap in r²SCAN with a U was up to 1.5 eV too narrow.", "r²SCAN+U+rVV10 can choose the wrong magnetic order, or give one to a crystal that really has none."], "caution": "Some of these results are doubtful; see the notes after them.", "structure": {"cell": {"a": 6.74, "b": 6.794, "c": 6.741, "alpha": 65.19, "beta": 64.68, "gamma": 61.41}, "sites": [["Rb", "1a", 0, 0, 0], ["Li", "1a", 0.2609, 1.1726, 0.3051], ["Li", "1a", 0.3801, 0.4081, 0.713], ["Mn", "1a", 0.7757, 0.7309, 0.7185], ["Cl", "1a", -0.0634, 1.0258, 0.5187], ["Cl", "1a", -0.0177, 0.5485, 0.9874], ["Cl", "1a", 0.1545, 0.4543, 0.4869], ["Cl", "1a", 0.4629, 0.0292, 0.9656], ["Cl", "1a", 0.5646, 0.4887, 0.9219], ["Cl", "1a", 0.5856, 0.8615, 0.4511]], "relaxed_in": "r²SCAN+U+rVV10 (U = 1.7 eV on Mn)", "before_relaxation": {"source": "a calculated one from the Alexandria database", "space_group": "P1", "cell": {"a": 6.61, "b": 6.909, "c": 7.515, "alpha": 75.86, "beta": 67.97, "gamma": 61.89}, "sites": [["Rb", "1a", 0, 0, 0], ["Li", "1a", 0.4003, 0.9599, 0.3229], ["Li", "1a", 0.4762, 0.2696, 0.7207], ["Mn", "1a", 0.9498, 0.5943, 0.5907], ["Cl", "1a", 0.0266, 0.9058, 0.4781], ["Cl", "1a", 0.0708, 0.5458, 0.8491], ["Cl", "1a", 0.3347, 0.273, 0.4623], ["Cl", "1a", 0.4878, 0.0106, 0.989], ["Cl", "1a", 0.6776, 0.4558, 0.7817], ["Cl", "1a", 0.7983, 0.6569, 0.3461]]}}, "values": {"formation_energy_eV_per_atom": -1.746, "energy_above_hull_meV_per_atom": 79, "band_gap_eV": 0.88, "gap_is_direct": false, "least_direct_gap_eV": 1.04, "density_g_per_cm3": 2.58, "volume_Å3_per_atom": 23.59, "magnetic_order": "ferromagnetic", "kind_of_order_is_decided_in_this_method": true, "net_moment_μB_per_formula_unit": 4.0, "dimensions_of_bonding": 3, "is_polar": true, "nearest_neighbours_Å": {"Mn–Cl": 2.29, "Li–Cl": 2.36, "Rb–Cl": 3.12}, "neighbours": {"Rb": "11 Cl at 3.12 to 3.82 Å [1 more Cl at 4.13 Å]", "Li1": "5 Cl (4 at 2.36 to 2.46 and 1 at 2.98 Å) [1 more Cl at 3.24 Å]", "Li2": "4 Cl at 2.37 to 2.57 Å [LiCl₄, with angles of 84 to 163°]", "Mn": "6 Cl at 2.29 to 2.66 Å [MnCl₆ octahedron, uneven bonds, angles 83 to 99°]", "Cl1": "1 Mn at 2.36 Å, 1 Li at 2.46 Å and 2 Rb at 3.37 and 3.41 Å", "Cl2": "1 Mn at 2.32 Å, 2 Li at 2.51 and 2.98 Å and 2 Rb at 3.16 and 3.64 Å", "Cl3": "2 Li at 2.36 and 2.42 Å, 1 Mn at 2.64 Å and 2 Rb at 3.69 and 3.82 Å", "Cl4": "2 Li at 2.37 and 2.44 Å, 1 Mn at 2.66 Å and 2 Rb at 3.12 and 3.63 Å", "Cl5": "1 Mn at 2.30 Å, 1 Li at 2.57 Å and 2 Rb at 3.23 and 3.74 Å", "Cl6": "1 Mn at 2.29 Å, 1 Li at 2.43 Å and 1 Rb at 3.28 Å"}, "shortest_distances_of_other_pairs_Å": {"Li–Li": 3.5, "Li–Mn": 3.58, "Rb–Li": 3.97}, "lowest_mixture_of_other_formulas": [{"formula": "Rb2MnCl6", "space_group": "Fm-3m", "share_of_atoms": 0.45, "formation_energy_eV_per_atom": -1.671, "structure_is_from": "the Materials Project"}, {"formula": "Li2MnCl4", "space_group": "Imma", "share_of_atoms": 0.35, "formation_energy_eV_per_atom": -1.883, "structure_is_from": "the Materials Project"}, {"formula": "LiCl", "space_group": "Fm-3m", "share_of_atoms": 0.2, "formation_energy_eV_per_atom": -2.07, "structure_is_from": "the Materials Project"}], "energy_above_that_mixture_meV_per_atom": 79}, "notes_on_the_results": {"notes": ["DFT reaches this structure both by itself and after a learned potential has taken the relaxation's first steps. No distortion of lower symmetry was looked for, except any that an order of spins or orbitals brings, so the crystal may be unstable against one.", "The crystal's relaxation moved far from the starting structure.", "Through its 5 Cl, Li1 shares an edge with 1 Li, and corners with 1 Li (Li–Cl–Li 122°) and 5 Mn. Through its 4 Cl, Li2 shares edges with 1 Li and 1 Mn, and corners with 1 Li (Li–Cl–Li 122°) and 2 Mn. Through its 6 Cl, Mn shares an edge with 1 Li, and corners with 7 Li. That count leaves out Rb.", "Occupations of the d shells' natural orbitals, out of 1 for each spin, with U = 1.7 eV on Mn: Mn, majority 1.00 × 3, 0.99, 0.62 and minority 0.24, 0.13, 0.07, 0.05 × 2.", "The electrons with a U may settle in several states, and this is the lowest that a search found in this cell.", "The band gap is indirect, from Γ to a point near k = (0.48, 0.17, 0.61). Both edges of the gap belong to the majority spin. The least direct gap within one spin lies at a point near k = (0.36, 0.15, 0.41). Here k is in the reciprocal axes of the conventional cell."]}, "run_times": {"relaxation_and_ground_state": ["The learned potential PET-OMat, first guess at the structure, which DFT may not use (10 atoms): 10 s on 4 vCPUs (Intel Xeon).", "r²SCAN+U+rVV10 single point, 28 runs (spin-polarised): from 8 s (10 atoms, 60 k-points, light settings) to 4.2 min (40 atoms, 64 k-points) on 16 vCPUs (Intel Xeon), summing to 13 min.", "r²SCAN+U+rVV10 single point, 2 runs (10 atoms, 3×3×3 k-mesh, spin-polarised, light settings): 12 to 19 s each on 4 vCPUs (Intel Xeon).", "r²SCAN+U+rVV10 search for the lowest filling of the orbitals, 3 runs (10 atoms, 12 k-points, spin-polarised, light settings): 27 to 39 s each on 4 vCPUs (Intel Xeon), summing to 98 s.", "r²SCAN+U+rVV10 relaxation, 4 runs (10 atoms, spin-polarised): from 10 s (48 k-points, 2 steps) to 49 s (48 k-points, 13 steps) on 16 vCPUs (Intel Xeon), summing to 1.8 min.", "r²SCAN+U+rVV10 single point with band energies, 3 runs (10 atoms, 256 k-points, spin-polarised): from 33 s (bands at 15 k-points) to 57 s (bands at 260 k-points) on 16 vCPUs (Intel Xeon), summing to 2.2 min.", "Together these used 4.7 vCPU-hours."]}}